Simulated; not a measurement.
{"subject": "A step of wet etching: the Si–N bond of Si(NH₂)₂(OH)–NH₂, attacked in water by OH⁻, with 3 further water molecules", "context": "The cluster is a free molecule that stands for one site of silicon nitride, with no lattice to hold it. The etchant is met in TMAH, KOH and ammonia baths. Clusters and etchants are crossed systematically, so this needn't be a workable etch, and one step's rate isn't a film's etch rate.", "cluster_smiles": "N[Si:1](N)(O)[NH2:2]", "etchant_smiles": "[OH-:3]", "numbered_atoms": "1 is the centre, 2 leaves it, and 3 or an atom like it attacks. Protons on N, O, S and halogens are free to move, so the names are of the starting forms.", "total_charge": -1, "method": {"search": "A learned potential (OrbMol-v2), with a correction for the solvent that we fitted to DFT, searched at random for the complexes, intermediates and saddles, with protons passing directly or by way of the other molecules. It kept only paths on which the named etchant breaks the named bond, though a water may bind the centre too, and which leave the cluster's other bonds whole. So an attack by another of the molecules, on another bond or on a capping group may be faster. Most of that search ran on a quicker network that we taught to copy the potential, which then refined the lowest. All structures are closed shells, so no path by way of radicals, or of the solid's own electrons and holes, was searched.", "structures_and_vibrations": "B3LYP-D4 in PySCF, in a C-PCM continuum of water with SMD's radii (but at least 2 Å for metals), then converged the lowest candidates, followed each saddle downhill to both its ends by relaxations in short steps, and gave the vibrations, by differences of its forces. Its basis is def2-SVP on H to F, and def2-TZVP on heavier atoms without the main groups' f functions, with diffuse functions on N, chalcogens and halogens. Every structure, vibration and energy here is from DFT or beyond. ", "energies": "Final energies are single points by PySCF, in the def2-TZVPD basis with density fitting, in SMD's continuum of water at 25 °C, with SMD18's radii for Br and I and at least 2 Å for each metal. Elements past Kr have def2's scalar-relativistic core potentials, and there is no other relativity, no spin–orbit coupling and no counterpoise correction. The second continuum is C-PCM, with 1.2 times the van der Waals radii (1.32 Å for H, and at least 2.4 Å for metals) and no surface tensions. The values in a vacuum are on the same structures. There most ions with two or more negative charges don't bind their last electrons, which only the basis holds in. CCSD(T) is a composite estimate of its basis limit in a vacuum, with ωB97M-V's solvation energy added: Hartree–Fock in quadruple zeta, MP2's correlation extrapolated from triple and quadruple zeta (both by PySCF), and Psi4's DLPNO-CCSD(T) less its local MP2 in triple zeta, with its normal cut-offs, but for a tight one on pairs and looser ones on triples. The bases are jun-cc-pV(n+d)Z for H, B to F and Al to Cl, cc-pwCVnZ for the d block, and aug-cc-pwCVnZ less its highest diffuse shell for the heavier p block, with core potentials from Cu on. The d block's outer cores and the heavier p block's d shells are correlated, and other cores are frozen. On 14 small reactions of ours, the local approximation was 0.014 eV (0.6% of their mean size) from canonical CCSD(T) on average, and at most 0.04 eV (3%), and bound every complex a little too weakly.", "charges_and_bond_orders": "Charges, Wiberg's bond orders (both in intrinsic atomic orbitals) and frontier levels are ωB97M-V's in SMD. Atoms are numbered by their lines in that point's own structure, and angles are in degrees.", "free_energies": "A free energy adds to each method's energy the zero-point and thermal terms of a rigid rotor and harmonic oscillator, with Grimme's free-rotor entropy for soft modes, at 1 mol/L. Each state is the lowest arrangement that was found for it, with no symmetry number or entropy of conformers, so values are for one bond. Changes of conformer and of hydrogen bonds, the moves of protons away from an intermediate's centre or within the reactants' and products' complexes, and a metal's uptake of water are all taken to be fast.", "barriers_and_rates": "The barrier is the largest rise in free energy along the path, from the separate reactants, their complex, or any intermediate that is reached before that rise's top. B3LYP-D4, with estimated thermal terms, judges which minima off the path are so reached. But where such a minimum seemed deep enough to raise the barrier, and its way in lay within about 30 kJ/mol of that top, ωB97M-V at 25 °C settles it for all methods. Every method's barrier is along the path that is lowest by ωB97M-V, which needn't be its own lowest. Rates are Eyring's, with no tunnelling or recrossing. The continuum is that of pure water at 25 °C at every temperature, which is a rough stand-in for a hot or concentrated bath, and its own entropy is counted in the energy. Bringing molecules together costs a gas's entropy here, so a barrier from the separate reactants probably grows too fast with temperature, by roughly 15 kJ/mol in 100 K, and these rates give no reliable activation energy."}, "known_errors": "These calculations missed their check against measurements, in every method. On 31 measured rates of molecules in water, ωB97M-V's barriers are 13 kJ/mol (17%) off on average, which is over a hundredfold in rate. It orders 49 of 53 clearly different pairs of molecules' rates rightly, but its differences are about as far off as the measured ones are large. Against 19 etch rates of Si, Ge and their compounds, each taken as one site's barrier, it's 27 kJ/mol (30%) off, and orders only 16 of 21 clear pairs rightly, so it doesn't predict selectivities. Its 22 activation energies are 30 kJ/mol (51%) too low on average. No molecule tested an oxidation, fluoride's attack on Si, or any bond of Si or Ge but Si–O, and nothing tested HfO₂, ZrO₂, a low-k film or any III–V compound but AlN. For Si–N bonds, ωB97M-V's barriers are 38 kJ/mol (40%) too low on average against six etch rates of silicon nitride, and they wrongly make it faster than silica in dilute HF. Water's own path also runs in such a bath, so a barrier above water's doesn't mean that this etchant slows the step. In our own tests, three new searches in place of the one, with an earlier and less thorough way of following them up, moved 102 barriers by 4 kJ/mol (6%) on average, 13 of them by over 10, and by at most 26. Converging and vibrating the structures again in a triple-zeta basis on every atom moved 21 smaller cases' barriers by 1.2 kJ/mol (1.4%) on average, and by at most 4. The forces leave out the grid's response. Adding it, on a finer grid, moved 34 structures' free energies by 0.3 kJ/mol on average (0.4% of a typical barrier), and by at most 3.", "separate_reactants": {"about": "The zero of every level is the cluster alone at 1 mol/L, and the etchant together with its waters at 1 mol/L, each in the continuum.", "cluster": {"centre": "Si2", "centre's_charge": 1.79, "centre's_neighbours": [{"atoms": "Si2–N4", "group": "NH₂, which leaves", "length_ang": 1.707, "bond_order": 0.83, "charge": -1.06, "hydrogen_bonds_accepted": 0}, {"atoms": "Si2–N1", "group": "NH₂", "length_ang": 1.719, "bond_order": 0.8, "charge": -1.07, "hydrogen_bonds_accepted": 0, "angle_from_the_leaving_atom": 105}, {"atoms": "Si2–N3", "group": "NH₂", "length_ang": 1.716, "bond_order": 0.8, "charge": -1.06, "hydrogen_bonds_accepted": 0, "angle_from_the_leaving_atom": 106}, {"atoms": "Si2–O5", "group": "OH", "length_ang": 1.669, "bond_order": 0.7, "charge": -0.93, "hydrogen_bonds_accepted": 0, "angle_from_the_leaving_atom": 119}], "highest_filled_eV": -9.306, "lowest_empty_eV": 0.772}, "etchant_with_its_waters": {"molecules": "OH⁻ + 3 H₂O", "highest_filled_eV": -9.85}}, "mechanism": "associative: the centre takes a new group, and the bond breaks afterwards", "lowest_path_found": [{"point": "the reactants' complex", "molecules": "SiH₆N₃O⁻ + 4 H₂O", "free_energy_at_25_C_kJ_per_mol": {"ωB97M-V": 7.8, "PBE0-D3(BJ)": 2.5, "r²SCAN-D4": 0.3, "LC-ωPBE-D3(BJ)": 11.0, "CCSD(T)": 6.2, "ωB97M-V in C-PCM": 10.5}, "energy_without_thermal_terms_by_ωB97M-V_kJ_per_mol": -66.1, "centre": "Si2", "centre's_charge": 1.75, "centre's_neighbours": [{"atoms": "Si2–N5", "group": "NH₂, which leaves", "length_ang": 1.754, "bond_order": 0.72, "charge": -1.02, "hydrogen_bonds_accepted": 1}, {"atoms": "Si2–N1", "group": "NH₂", "length_ang": 1.73, "bond_order": 0.78, "charge": -1.07, "hydrogen_bonds_accepted": 0, "angle_from_the_leaving_atom": 102}, {"atoms": "Si2–N3", "group": "NH₂", "length_ang": 1.754, "bond_order": 0.72, "charge": -1.02, "hydrogen_bonds_accepted": 1, "angle_from_the_leaving_atom": 116}, {"atoms": "Si2–O4", "group": "O", "length_ang": 1.603, "bond_order": 0.93, "charge": -1.08, "hydrogen_bonds_accepted": 2, "angle_from_the_leaving_atom": 108}]}, {"point": "saddle 1", "what": "Between the two ends of its descents, Si2–O9 forms and H14 moves from O9 to O4.", "unstable_mode_per_cm": "176i", "that_mode_mostly_changes": ["Si2–O9"], "free_energy_at_25_C_kJ_per_mol": {"ωB97M-V": 64.1, "PBE0-D3(BJ)": 66.7, "r²SCAN-D4": 60.4, "LC-ωPBE-D3(BJ)": 71.2, "CCSD(T)": 68.4, "ωB97M-V in C-PCM": 71.1}, "energy_without_thermal_terms_by_ωB97M-V_kJ_per_mol": -13.1, "centre": "Si2", "centre's_charge": 1.76, "centre's_neighbours": [{"atoms": "Si2–N5", "group": "NH₂, which leaves", "length_ang": 1.72, "bond_order": 0.81, "charge": -1.05, "hydrogen_bonds_accepted": 0}, {"atoms": "Si2–N1", "group": "NH₂", "length_ang": 1.766, "bond_order": 0.71, "charge": -1.01, "hydrogen_bonds_accepted": 1, "angle_from_the_leaving_atom": 99}, {"atoms": "Si2–N3", "group": "NH₂", "length_ang": 1.752, "bond_order": 0.72, "charge": -1.0, "hydrogen_bonds_accepted": 1, "angle_from_the_leaving_atom": 120}, {"atoms": "Si2–O4", "group": "OH", "length_ang": 1.675, "bond_order": 0.71, "charge": -0.94, "hydrogen_bonds_accepted": 0, "angle_from_the_leaving_atom": 116}, {"atoms": "Si2–O9", "group": "OH", "length_ang": 2.466, "bond_order": 0.18, "charge": -1.02, "hydrogen_bonds_accepted": 1, "angle_from_the_leaving_atom": 82}]}, {"point": "intermediate 1", "what": "an adduct", "molecules": "SiH₈N₃O₂⁻ + 3 H₂O", "free_energy_at_25_C_kJ_per_mol": {"ωB97M-V": 31.4, "PBE0-D3(BJ)": 32.8, "r²SCAN-D4": 27.1, "LC-ωPBE-D3(BJ)": 37.2, "CCSD(T)": 30.2, "ωB97M-V in C-PCM": 33.4}, "energy_without_thermal_terms_by_ωB97M-V_kJ_per_mol": -53.9, "centre": "Si2", "centre's_charge": 1.74, "centre's_neighbours": [{"atoms": "Si2–N5", "group": "NH₂, which leaves", "length_ang": 1.788, "bond_order": 0.68, "charge": -1.0, "hydrogen_bonds_accepted": 1}, {"atoms": "Si2–N1", "group": "NH₂", "length_ang": 1.749, "bond_order": 0.77, "charge": -1.05, "hydrogen_bonds_accepted": 0, "angle_from_the_leaving_atom": 123}, {"atoms": "Si2–N3", "group": "NH₂", "length_ang": 1.785, "bond_order": 0.69, "charge": -1.0, "hydrogen_bonds_accepted": 1, "angle_from_the_leaving_atom": 117}, {"atoms": "Si2–O4", "group": "OH", "length_ang": 1.796, "bond_order": 0.53, "charge": -0.99, "hydrogen_bonds_accepted": 0, "angle_from_the_leaving_atom": 91}, {"atoms": "Si2–O6", "group": "OH", "length_ang": 1.826, "bond_order": 0.5, "charge": -0.93, "hydrogen_bonds_accepted": 1, "angle_from_the_leaving_atom": 87}]}, {"point": "saddle 2", "what": "Between the two ends of its descents, H21 moves from O6 to N5.", "unstable_mode_per_cm": "965i", "that_mode_mostly_changes": ["O6–H21", "N5–H21"], "free_energy_at_25_C_kJ_per_mol": {"ωB97M-V": 42.6, "PBE0-D3(BJ)": 38.4, "r²SCAN-D4": 30.4, "LC-ωPBE-D3(BJ)": 43.9, "CCSD(T)": 42.9, "ωB97M-V in C-PCM": 46.1}, "energy_without_thermal_terms_by_ωB97M-V_kJ_per_mol": -32.3, "centre": "Si2", "centre's_charge": 1.75, "centre's_neighbours": [{"atoms": "Si2–N5", "group": "NH₃, which leaves", "length_ang": 1.844, "bond_order": 0.57, "charge": -0.88, "hydrogen_bonds_accepted": 0}, {"atoms": "Si2–N1", "group": "NH₂", "length_ang": 1.771, "bond_order": 0.72, "charge": -1.01, "hydrogen_bonds_accepted": 1, "angle_from_the_leaving_atom": 116}, {"atoms": "Si2–N3", "group": "NH₂", "length_ang": 1.732, "bond_order": 0.8, "charge": -1.04, "hydrogen_bonds_accepted": 0, "angle_from_the_leaving_atom": 118}, {"atoms": "Si2–O4", "group": "OH", "length_ang": 1.784, "bond_order": 0.55, "charge": -0.98, "hydrogen_bonds_accepted": 0, "angle_from_the_leaving_atom": 90}, {"atoms": "Si2–O7", "group": "OH", "length_ang": 1.807, "bond_order": 0.52, "charge": -0.93, "hydrogen_bonds_accepted": 1, "angle_from_the_leaving_atom": 85}], "other_changing_bonds": [{"atoms": "N5–H21", "length_ang": 1.253, "bond_order": 0.48}, {"atoms": "O6–H21", "length_ang": 1.27, "bond_order": 0.39}]}, {"point": "intermediate 2", "what": "an adduct", "molecules": "SiH₉N₃O₂ + OH⁻ + 2 H₂O", "free_energy_at_25_C_kJ_per_mol": {"ωB97M-V": 17.0, "PBE0-D3(BJ)": 18.2, "r²SCAN-D4": 10.4, "LC-ωPBE-D3(BJ)": 21.3, "CCSD(T)": 18.0, "ωB97M-V in C-PCM": 22.9}, "energy_without_thermal_terms_by_ωB97M-V_kJ_per_mol": -64.1, "centre": "Si2", "centre's_charge": 1.77, "centre's_neighbours": [{"atoms": "Si2–N5", "group": "NH₃, which leaves", "length_ang": 2.125, "bond_order": 0.33, "charge": -0.77, "hydrogen_bonds_accepted": 0}, {"atoms": "Si2–N1", "group": "NH₂", "length_ang": 1.759, "bond_order": 0.72, "charge": -1.02, "hydrogen_bonds_accepted": 1, "angle_from_the_leaving_atom": 85}, {"atoms": "Si2–N3", "group": "NH₂", "length_ang": 1.728, "bond_order": 0.8, "charge": -1.05, "hydrogen_bonds_accepted": 0, "angle_from_the_leaving_atom": 85}, {"atoms": "Si2–O4", "group": "OH", "length_ang": 1.752, "bond_order": 0.57, "charge": -0.91, "hydrogen_bonds_accepted": 1, "angle_from_the_leaving_atom": 179}, {"atoms": "Si2–O6", "group": "OH", "length_ang": 1.663, "bond_order": 0.72, "charge": -0.98, "hydrogen_bonds_accepted": 0, "angle_from_the_leaving_atom": 85}]}, {"point": "saddle 3", "what": "Between the two ends of its descents, Si2–N5 breaks.", "unstable_mode_per_cm": "162i", "that_mode_mostly_changes": ["Si2–N5"], "free_energy_at_25_C_kJ_per_mol": {"ωB97M-V": 17.8, "PBE0-D3(BJ)": 20.7, "r²SCAN-D4": 12.7, "LC-ωPBE-D3(BJ)": 25.0, "CCSD(T)": 20.4, "ωB97M-V in C-PCM": 21.1}, "energy_without_thermal_terms_by_ωB97M-V_kJ_per_mol": -58.8, "centre": "Si2", "centre's_charge": 1.79, "centre's_neighbours": [{"atoms": "Si2–N5", "group": "NH₃, which leaves", "length_ang": 2.443, "bond_order": 0.2, "charge": -0.81, "hydrogen_bonds_accepted": 0}, {"atoms": "Si2–N1", "group": "NH₂", "length_ang": 1.749, "bond_order": 0.73, "charge": -1.02, "hydrogen_bonds_accepted": 1, "angle_from_the_leaving_atom": 80}, {"atoms": "Si2–N3", "group": "NH₂", "length_ang": 1.718, "bond_order": 0.81, "charge": -1.05, "hydrogen_bonds_accepted": 0, "angle_from_the_leaving_atom": 81}, {"atoms": "Si2–O4", "group": "OH", "length_ang": 1.719, "bond_order": 0.61, "charge": -0.91, "hydrogen_bonds_accepted": 1, "angle_from_the_leaving_atom": 179}, {"atoms": "Si2–O6", "group": "OH", "length_ang": 1.644, "bond_order": 0.76, "charge": -0.98, "hydrogen_bonds_accepted": 0, "angle_from_the_leaving_atom": 82}]}, {"point": "the products' complex", "molecules": "SiH₅N₂O₂⁻ + NH₃ + 3 H₂O", "free_energy_at_25_C_kJ_per_mol": {"ωB97M-V": -42.3, "PBE0-D3(BJ)": -44.5, "r²SCAN-D4": -51.1, "LC-ωPBE-D3(BJ)": -36.8, "CCSD(T)": -43.9, "ωB97M-V in C-PCM": -40.4}, "energy_without_thermal_terms_by_ωB97M-V_kJ_per_mol": -106.0, "centre": "Si2", "centre's_charge": 1.79, "centre's_neighbours": [{"atoms": "Si2–N5", "group": "NH₃, which leaves", "length_ang": 3.739, "bond_order": 0, "charge": -0.83, "hydrogen_bonds_accepted": 1}, {"atoms": "Si2–N1", "group": "NH₂", "length_ang": 1.736, "bond_order": 0.76, "charge": -1.07, "hydrogen_bonds_accepted": 0}, {"atoms": "Si2–N3", "group": "NH₂", "length_ang": 1.764, "bond_order": 0.69, "charge": -1.03, "hydrogen_bonds_accepted": 1}, {"atoms": "Si2–O4", "group": "OH", "length_ang": 1.657, "bond_order": 0.72, "charge": -0.98, "hydrogen_bonds_accepted": 0}, {"atoms": "Si2–O6", "group": "O", "length_ang": 1.598, "bond_order": 0.94, "charge": -1.09, "hydrogen_bonds_accepted": 2}], "imaginary_modes_counted_as_real_per_cm": ["11i"]}], "barrier": {"at_25_C_kJ_per_mol": {"ωB97M-V": 64.1, "PBE0-D3(BJ)": 66.7, "r²SCAN-D4": 60.4, "LC-ωPBE-D3(BJ)": 71.2, "CCSD(T)": 68.4, "ωB97M-V in C-PCM": 71.1}, "range_over_the_methods_kJ_per_mol": 10.8, "that_range_as_percent_of_ωB97M-V's_barrier": 17, "by_ωB97M-V_it_runs": "from the separate reactants to saddle 1", "its_parts_by_ωB97M-V_kJ_per_mol": {"energy_in_a_vacuum": -48.4, "the_continuum": 35.3, "zero_point_energy": 18.9, "thermal_enthalpy": -5.8, "minus_T_times_entropy": 64.1}, "the_same_rise_by_the_structures'_B3LYP-D4_kJ_per_mol": 74.1}, "rates": [{"celsius": 25, "barrier_by_ωB97M-V_kJ_per_mol": 64.1, "log10_of_the_rate_per_second_with_1_mol_per_L_of_etchant": {"ωB97M-V": 1.6, "PBE0-D3(BJ)": 1.1, "r²SCAN-D4": 2.2, "LC-ωPBE-D3(BJ)": 0.3, "CCSD(T)": 0.8, "ωB97M-V in C-PCM": 0.3}, "log10_of_the_dilute_rate_constant_from_the_separate_reactants_by_ωB97M-V_L_per_mol_s": 1.6}, {"celsius": 80, "barrier_by_ωB97M-V_kJ_per_mol": 75.6, "log10_of_the_rate_per_second_with_1_mol_per_L_of_etchant": {"ωB97M-V": 1.7, "PBE0-D3(BJ)": 1.3, "r²SCAN-D4": 2.2, "LC-ωPBE-D3(BJ)": 0.6, "CCSD(T)": 1.0, "ωB97M-V in C-PCM": 0.6}}], "net_reaction": {"about": "That bond's reaction with the neutral reagent, between separate molecules in the continuum with no explicit water, each at 1 mol/L but for water, which is pure. Against eight measured equilibria, ωB97M-V's net reactions are 28 kJ/mol (109%) too favourable for the four in which HF replaces a borate's OH, and 6 (47%) off on average for the rest.", "smiles": "N[Si](N)(N)O + O >> N + N[Si](N)(O)O", "free_energy_at_25_C_kJ_per_mol": {"ωB97M-V": -50.6, "PBE0-D3(BJ)": -48.2, "r²SCAN-D4": -52.9, "LC-ωPBE-D3(BJ)": -48.1, "CCSD(T)": -50.1, "ωB97M-V in C-PCM": -55.1}, "energy_without_thermal_terms_by_ωB97M-V_kJ_per_mol": -40.5}, "other_saddles_or_held_points": {"about": "These are the structures' own B3LYP-D4 energies, with no thermal terms, above the reactants' complex. None is on the paths above.", "list": [{"between": ["the products' complex", "an adduct"], "is_a_saddle": true, "energy_kJ_per_mol": 22.6, "changing_bonds_ang": ["Si–N 2.43"]}, {"between": ["an adduct", "an adduct"], "is_a_saddle": true, "energy_kJ_per_mol": 22.7, "changing_bonds_ang": ["O–H 1.22", "O–H 1.21"]}, {"between": ["an adduct", "an adduct"], "is_a_saddle": true, "energy_kJ_per_mol": 30.5, "changing_bonds_ang": ["O–H 1.19", "O–H 1.24"]}, {"between": ["an adduct", "a side reaction's product"], "is_a_saddle": true, "energy_kJ_per_mol": 44.3, "changing_bonds_ang": ["Si–N 2.14", "O–H 1.19", "O–H 1.24"]}, {"between": ["an adduct", "an adduct"], "is_a_saddle": true, "energy_kJ_per_mol": 48.7, "changing_bonds_ang": ["N–H 1.29", "O–H 1.22"]}, {"between": ["intermediate 1", "an adduct"], "is_a_saddle": true, "energy_kJ_per_mol": 49.9, "changing_bonds_ang": ["N–H 1.25", "O–H 1.27"]}, {"between": ["the reactants' complex", "the products' complex"], "is_a_saddle": true, "energy_kJ_per_mol": 84.0, "changing_bonds_ang": ["Si–N 1.94", "Si–O 2.34", "O–H 1.48", "O–H 1.05"]}, {"between": ["the reactants' complex", "a side reaction's product"], "is_a_saddle": true, "energy_kJ_per_mol": 90.7, "changing_bonds_ang": ["Si–N 1.93", "Si–O 2.61"]}]}, "starts_in_the_search": 8446, "series": ["Si–NH₂, with NH₂ or OH on the centre, in which what changes is the number of OH groups on the centre", "Si(NH₂)₂(OH)–NH₂ with each etchant"], "structures_ang": {"the separate cluster": ["N 0.001 1.604 -0.238", "Si 0.127 -0.075 0.105", "N -1.036 -0.932 1.031", "N 0.137 -0.829 -1.426", "O 1.470 -0.211 1.086", "H -0.708 1.931 -0.892", "H 0.132 2.283 0.509", "H -1.070 -0.804 2.040", "H -1.974 -1.060 0.658", "H 0.073 -1.840 -1.516", "H 0.624 -0.414 -2.216", "H 2.225 0.349 0.857"], "the reactants' complex": ["N 1.766 0.098 -0.474", "Si 0.262 -0.734 -0.277", "N -0.135 -1.189 -1.923", "O -0.998 0.038 0.345", "N 0.695 -2.039 0.812", "O 1.386 -0.686 3.216", "O -1.792 2.221 -0.833", "O -0.543 1.318 -3.199", "O -0.697 1.141 2.685", "H 2.292 0.357 0.359", "H 1.822 0.846 -1.163", "H 0.559 -1.752 -2.416", "H -1.048 -1.628 -2.049", "H 1.212 -1.215 2.392", "H 1.447 -2.655 0.500", "H -0.081 -2.621 1.129", "H 0.708 0.023 3.158", "H -1.510 1.361 -0.369", "H -2.758 2.177 -0.885", "H -0.360 0.412 -2.831", "H -1.016 1.755 -2.457", "H -0.815 0.726 1.763", "H -0.395 2.045 2.517"], "saddle 1": ["N -0.849 0.482 2.088", "Si 0.473 0.568 0.922", "N -0.410 1.177 -0.463", "O 1.538 1.669 1.598", "N 0.983 -1.075 0.956", "O 1.379 -0.820 -2.661", "O -1.447 -1.033 -1.703", "O -2.708 -1.295 0.906", "O 2.275 0.729 -0.754", "H -1.329 1.365 2.268", "H -0.595 0.090 2.996", "H -1.207 1.771 -0.229", "H 0.159 1.652 -1.161", "H 2.240 1.795 0.929", "H 1.606 -1.421 0.234", "H 0.289 -1.777 1.205", "H 1.719 -0.212 -1.915", "H -2.388 -1.315 -0.018", "H -2.052 -0.746 -2.403", "H -2.081 -0.665 1.357", "H 0.452 -1.004 -2.425", "H -1.101 -0.181 -1.285", "H 3.054 0.247 -0.441"], "intermediate 1": ["N -2.123 -1.797 0.932", "Si -0.963 -0.589 0.429", "N -1.132 0.209 -1.159", "O -1.975 0.674 1.211", "N 0.445 -0.109 1.421", "O 0.103 -1.867 -0.321", "O 2.238 -0.807 -1.625", "O 1.045 1.800 -1.801", "O 1.727 2.241 0.865", "H -2.844 -1.564 1.610", "H -1.852 -2.773 1.000", "H -1.977 0.767 -1.271", "H -1.036 -0.397 -1.973", "H -1.604 1.559 1.098", "H 0.187 0.141 2.375", "H 1.188 -0.805 1.471", "H -0.366 -2.389 -0.987", "H 1.947 0.118 -1.769", "H 1.469 -1.215 -1.144", "H 0.222 1.273 -1.562", "H 1.378 2.090 -0.923", "H 2.661 2.082 1.068", "H 1.264 1.357 1.055"], "saddle 2": ["N 1.691 0.215 0.077", "Si 0.307 -0.051 1.149", "N 0.290 0.175 2.866", "O 0.786 -1.752 1.390", "N -1.256 -0.590 0.334", "O -1.314 -0.551 -2.187", "O -0.294 1.627 0.854", "O 1.301 -1.157 -2.375", "O -1.003 2.129 -1.760", "H 2.546 -0.284 0.322", "H 1.923 1.176 -0.168", "H 0.091 1.068 3.304", "H 0.668 -0.509 3.513", "H 0.989 -2.207 0.561", "H -2.029 0.034 0.579", "H -1.525 -1.528 0.638", "H -2.123 -0.997 -2.475", "H 1.489 -0.666 -1.531", "H 0.337 2.302 1.141", "H 0.319 -1.043 -2.452", "H -1.276 -0.604 -0.918", "H -1.183 1.200 -2.048", "H -0.731 2.013 -0.815"], "intermediate 2": ["N -1.400 0.813 -0.338", "Si 0.234 0.388 -0.834", "N 0.944 0.921 -2.317", "O -0.204 -1.198 -1.437", "N 0.742 2.319 -0.109", "O 1.244 -0.171 0.363", "O 0.354 -1.811 2.215", "O -1.561 0.017 2.429", "O -0.162 -3.423 0.192", "H -1.683 1.791 -0.323", "H 0.440 2.420 0.864", "H 1.118 0.261 -3.069", "H 1.445 1.793 -2.451", "H -0.882 -1.193 -2.127", "H 1.757 2.445 -0.108", "H 0.344 3.106 -0.630", "H 0.895 -0.831 1.050", "H 1.042 -1.950 2.881", "H -0.206 -2.696 -0.472", "H -0.835 -0.677 2.446", "H -1.541 0.332 1.491", "H 0.066 -2.916 1.029", "H -2.152 0.260 -0.746"], "saddle 3": ["N -1.350 0.661 -0.365", "Si 0.244 0.218 -0.932", "N 0.967 0.946 -2.311", "O -0.139 -1.319 -1.599", "N 0.743 2.411 0.024", "O 1.309 -0.264 0.223", "O 0.497 -1.744 2.186", "O -1.440 0.054 2.441", "O -0.441 -3.355 0.312", "H -1.599 1.647 -0.354", "H 0.471 2.390 1.009", "H 1.115 1.944 -2.411", "H 0.901 0.478 -3.211", "H -0.833 -1.320 -2.273", "H 1.755 2.550 0.006", "H 0.320 3.248 -0.385", "H 0.990 -0.853 0.999", "H 1.212 -1.952 2.804", "H -0.376 -2.710 -0.426", "H -0.702 -0.624 2.470", "H -1.461 0.298 1.482", "H -0.064 -2.835 1.085", "H -2.118 0.131 -0.776"], "the products' complex": ["N -1.636 0.888 2.322", "Si -0.745 0.592 0.862", "N -0.519 2.004 -0.170", "O -1.762 -0.385 -0.009", "N -0.673 -1.389 -2.308", "O 0.693 -0.009 1.213", "O 0.954 -1.787 3.107", "O 2.150 -0.919 -0.741", "O 1.330 1.364 -2.203", "H -1.133 1.341 3.083", "H -2.561 1.311 2.241", "H -1.380 2.399 -0.552", "H -0.004 2.770 0.268", "H -1.397 -0.739 -0.878", "H -1.037 -2.293 -2.618", "H -0.717 -0.760 -3.113", "H 1.600 -0.569 0.042", "H 0.273 -2.456 2.951", "H 0.820 -1.104 2.370", "H 0.318 -1.519 -2.090", "H 3.068 -0.909 -0.434", "H 0.636 1.613 -1.531", "H 1.724 0.556 -1.811"]}, "run_times": ["search by a learned potential (OrbMol-v2) plus a model of solvation, 4 runs (11 to 23 atoms): 59 to 1,595 s each on 16 vCPUs (AMD EPYC, Intel Xeon).", "convergence of saddles, with the descents to their ends, by B3LYP-D4 in C-PCM water, in PySCF, 13 runs (23 atoms): 129 to 1,118 s each on 8 vCPUs (AMD EPYC, Intel Xeon).", "relaxation of the lowest candidates by B3LYP-D4 in C-PCM water, in PySCF, 4 runs (23 atoms): 258 to 379 s each on 8 vCPUs (AMD EPYC).", "vibrations by B3LYP-D4 in C-PCM water, in PySCF, 7 runs (23 atoms): 361 to 497 s each on 16 vCPUs (AMD EPYC).", "relaxation of the lowest candidates by B3LYP-D4 in C-PCM water, in PySCF, 5 runs (3 to 12 atoms): 17 to 146 s each on 4 vCPUs (AMD EPYC, Intel Xeon).", "vibrations by B3LYP-D4 in C-PCM water, in PySCF, 5 runs (3 to 12 atoms): 7 to 191 s each on 4 vCPUs (AMD EPYC).", "search by a learned potential (OrbMol-v2) plus a model of solvation, 2 runs (3 to 4 atoms): 10 to 14 s each on 4 vCPUs (AMD EPYC).", "def2-TZVPD single points in PySCF, in four functionals in SMD water, and in ωB97M-V also in C-PCM and a vacuum, 12 runs (3 to 23 atoms): 14 to 806 s each on 4 vCPUs (AMD EPYC)."]}